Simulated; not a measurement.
{"formula": "Cu2ZnSiS4", "space_group": "Pmn2_1", "property": "point defect", "of": {"defect": "Al on Si's site"}, "method": {"name": "r²SCAN supercell at one k-point, searched from several starting structures in PBEsol, corrected for its size, and set against HSE06's band edges", "program": "VASP 6.6.1, with our DFT code for the band edges and the permittivity, and pydefect 0.10.1 for the correction", "known_error": "Twenty-four acceptors' levels were 0.26 eV from measured ones on average, and mostly too deep; formation energies were 0.5 eV off for Schottky and Frenkel pairs, nearly all in halides, and a like calculation of neutral oxygen vacancies was 0.8 eV off."}, "notes": ["Charges from +1 to −1 were calculated, in a supercell of 64 atoms whose images lie 11.5 Å apart. There, at one mean-value k-point, away from Γ, VASP relaxed six defect structures with PBEsol, and then, with r²SCAN, the best at each charge that the defect held. A relaxation stops, often at its first step in the second functional, once it is predicted to gain under 4 meV more in the first or 8 meV in the second, and that gain is counted. One that runs out of steps may have up to 50 meV left. The size correction (after Kumagai and Oba) uses a static permittivity of 8.2 to 9.2 by axis.", "The remaining notes are on the crystal's structure and ground state.", "r²SCAN puts Cu's and Ag's filled d levels too high, so such a compound's gap is typically 0.6 to 1.1 eV too narrow, and can close."], "caution": "Some of these results are doubtful; see the notes after them.", "values": {"host_band_gap_eV": 2.67, "stable_charges": [0, -1], "transition_levels": [{"charges": "0/-1", "above_valence_band_eV": 0.16, "below_conduction_band_eV": 2.51, "kind": "shallow acceptor"}], "formation_energy_with_fermi_level_at_valence_band_top_eV": {"0": 1.02, "-1": 1.18}, "formation_energy_with_fermi_level_in_mid_gap_eV": -0.15, "growth_for_these_energies": {"favours_the_defect": "most", "chemical_potentials_from_elements_at_0_K_eV": {"Al": -2.57, "Si": -1.31}, "in_equilibrium_with": ["solid ZnS from the Materials Project", "solid CuAlS₂ from the Materials Project", "solid Cu₃SiS₄ from Alexandria"]}}, "structure": {"cell": {"a": 7.311, "b": 6.41, "c": 6.116}, "sites": [["Cu", "4b", 0.248, 0.1717, 0], ["Zn", "2a", 0, 0.3483, 0.4908], ["Si", "2a", 0, 0.6702, 0.9897], ["S", "2a", 0, 0.3553, 0.8738], ["S", "2a", 0, 0.6804, 0.3405], ["S", "4b", 0.2371, 0.8341, 0.8712]], "relaxed_in": "r²SCAN", "starting_structure": "a measured one from the Crystallography Open Database"}, "ground_state": {"method": "r²SCAN", "program": "our DFT code", "energy_above_hull_meV_per_atom": 0, "magnetic_order": "none"}, "notes_on_the_results": {"notes": ["Aligned by the mean electrostatic potential, HSE06's valence-band top lies 0.72 eV below r²SCAN's, and its conduction-band bottom 0.14 eV above r²SCAN's, whose gap is 1.80 eV with the supercell's settings. Unless it is said below, a deep level stays put while those edges move, so its depth changes by that edge's shift.", "The level (0/−1) is shallow: no deeper state of its hole was found by a search that began in PBEsol, and a hydrogen-like model with a calculated band mass of 0.88 free-electron masses binds it by roughly 0.16 eV.", "At a charge of −1, it has 4 S at 2.23 Å, where Si had 4 S at 2.15 Å.", "With the Fermi level less than 1.49 eV below the conduction-band bottom its energy is below zero, so it would form until it had pushed the Fermi level back.", "Only the nearest neighbours are listed, so longer bonds may be left out. HSE06 often makes so wide a gap too narrow, by a few tenths of an eV or, in the widest, by over 2 eV, so levels may lie further from one edge or both than is given, and one just inside the true gap may be missed. The edges' error also passes into the formation energies of charged states, and of those with a shallow or localised carrier.", "Another form of this crystal is 2 meV per atom lower, so this one may be unstable to a distortion that this supercell can't hold."]}, "run_times": {"this_property": ["Our DFT code, r²SCAN single point (16 atoms, 36 k-points): 14 s on 4 vCPUs (AMD EPYC).", "Our DFT code, HSE06 single point with band energies (16 atoms, 36 k-points, bands at 1 k-point): 91 s on 16 vCPUs (AMD EPYC).", "Our DFT code, r²SCAN single point with band energies (16 atoms, 64 k-points, bands at 4 k-points): 20 s on 4 vCPUs (AMD EPYC).", "Our DFT code, r²SCAN DFPT Γ-point phonons, permittivity and Born charges with their ground state (16 atoms, 54 k-points, 54-point k-mesh for the density and further k-points of its own for the field's response): 68 s on 16 vCPUs (AMD EPYC).", "pydefect, finite-size charge corrections, 6 runs: 2 s each on 4 vCPUs (AMD EPYC), summing to 12 s.", "Its runs, timed or not, include those on the perfect crystal, and any on an element, but not those behind its hull of competing phases."]}}